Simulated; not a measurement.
{"formula": "NaBi2MnO6", "space_group": "R3", "property": "band gap", "method": {"name": "HSE06, without phonons or spin–orbit coupling, but for the values that name the coupling", "program": "dft", "known_error": "In our tests on 44 magnetic insulators of 3d metals, HSE06 missed the measured gap, mostly an edge of absorption, by 0.7 eV on average, and was usually too wide."}, "notes": ["The least direct gap is taken within one spin.", "HSE06's band edges were sought on its k-mesh, at points where the ground state's bands lie at or near their edges, and where its own levels pointed to a narrower gap. So a place that symmetry doesn't fix is usually taken from those bands, and is only rough.", "That is with the moments along c, and is only an estimate, since a magnet's band edges may be other states in the two methods.", "Coordinates of k are in the reciprocal axes of the conventional cell.", "The remaining notes are on the crystal's structure and ground state.", "r²SCAN+U can choose the wrong magnetic order, or give one to a crystal that really has none."], "values": {"band_gap_eV": 1.27, "gap_type": "between opposite spins", "valence_top_at": "near k = (0.63, −0.53, 0.57)", "conduction_bottom_at": "near k = (0.59, −0.17, 0.29)", "least_direct_gap_eV": 1.41, "least_direct_gap_at": "zone-boundary point k = (0, 0, 1.5)", "band_gap_with_spin_orbit_eV": 1.25, "sizes_of_the_largest_moments_within_atomic_spheres_μB": {"Mn": 2.61, "O": 0.2, "Bi": 0.1}}, "structure": {"cell": {"a": 5.558, "c": 14.551}, "sites": [["Na", "3a", 0, 0, 0], ["Bi", "3a", 0, 0, 0.2142], ["Bi", "3a", 0, 0, 0.7263], ["Mn", "3a", 0, 0, 0.5166], ["O", "9b", 0.0177, 0.7424, 0.6007], ["O", "9b", 0.0805, 0.3468, 0.1149]], "relaxed_in": "r²SCAN+U (U = 1.7 eV on Mn)", "starting_structure": "a calculated one from the Alexandria database"}, "ground_state": {"method": "r²SCAN+U", "program": "dft", "energy_above_hull_meV_per_atom": 57, "band_gap_eV": 0.62, "band_gap_with_spin_orbit_eV": 0.61, "magnetic_order": "ferromagnetic"}, "notes_on_the_results": {"notes": ["The valence top is in the minority spin, and the conduction bottom in the other.", "The gap with spin–orbit coupling is HSE06's, less the 0.02 eV that the coupling takes from the gap in r²SCAN+U on this structure.", "The coupling changes the ground state's gap by at most a third, and on average narrows its direct gaps by under a third of the least one, so the bands are taken not to be inverted by it."]}, "run_times": {"this_property": ["HSE06 single point with band energies (10 atoms, 4×4×4 k-mesh, bands at 3 k-points, spin-polarised): 40 s on 16 vCPUs (Intel Xeon)."]}}